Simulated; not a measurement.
{"formula": "CeCuPH", "space_group": "P-3m1", "property": "Bader charges", "method": {"name": "r²SCAN, with Bader's analysis of the density", "program": "our DFT code", "known_error": "In our tests on over 100 crystals, our DFT code's and VASP's mean charges of an element differed by 0.01 e in the median, and by about 0.3 e at most, in perchlorates, where our DFT code's match a calculation with all the electrons."}, "notes": ["Sites are numbered by element in the order of the structure's list, and are given only where an element's atoms differ by 0.05 e or more.", "A Bader charge is not an oxidation state: in a salt it's usually smaller, and in an alloy it also counts how the atoms share the space.", "Our own script averages the atoms' charges, and gives any maximum of the density on a bond between two like atoms of a non-metal or metalloid to those atoms.", "Electrons between the atoms, as in an electride, count as an atom's unless the density has a maximum there.", "The remaining notes are on the crystal's structure and ground state.", "r²SCAN leaves the 4f electron of trivalent Ce at the Fermi level, which can make an insulator a metal. A partly filled 4f shell has several states in r²SCAN, and a calculation can end in one that is up to 0.1 eV per atom above the lowest.", "r²SCAN can give a metal moments that are too large, or that the real one lacks, and can choose the wrong order."], "structure": {"cell": {"a": 4.021, "c": 8.714}, "sites": [["Ce", "1a", 0, 0, 0], ["Ce", "1b", 0, 0, 0.5], ["Cu", "2d", "1/3", "2/3", 0.2432], ["P", "2d", "1/3", "2/3", 0.7142], ["H", "2d", "1/3", "2/3", 0.0514]], "relaxed_in": "r²SCAN", "starting_structure": "a calculated one, made by putting other elements into a structure from the Materials Project or the Crystallography Open Database and relaxing it with the learned potential PET-OMat"}, "values": {"mean_charges_e": {"Ce": 1.68, "Cu": 0.05, "P": -1.2, "H": -0.53}, "charges_of_unlike_sites_e": {"Ce1": 1.74, "Ce2": 1.61}, "mean_basin_volumes_Å3": {"Ce": 19.4, "Cu": 13.4, "P": 22.2, "H": 5.9}}, "ground_state": {"method": "r²SCAN", "program": "our DFT code", "energy_above_hull_meV_per_atom": 0, "magnetic_order": "antiferromagnetic", "kind_of_order_is_decided_in_this_method": false}, "run_times": {"this_property": ["Our DFT code, r²SCAN single point with Bader charges (32 atoms, 216 k-points, spin-polarised): 14 min on 16 vCPUs (Intel Xeon)."]}}